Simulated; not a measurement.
{"formula": "Ce(HPO3)2", "space_group": "P-3m1", "property": "effective masses", "method": {"name": "r²SCAN+rVV10 without spin–orbit coupling or phonons, as the bare bands' conductivity masses, averaged over each edge's carriers at 300 K", "program": "The DFT code and BoltzTraP2 26.3.1"}, "notes": ["A carrier's mass is the harmonic mean over directions.", "The distance to the next band is the least at one k-point, among the states within 0.1 eV of the edge.", "Values are capped at 50 mₑ. A heavier mass is only rough, and the interpolation's noise can make it far too light.", "The remaining notes are on the crystal's structure and ground state.", "The gap in r²SCAN+rVV10 is typically 20 to 30% too narrow, by our tests."], "caution": "Some of these results are doubtful; see the notes after them.", "structure": {"cell": {"a": 5.748, "c": 5.186}, "sites": [["Ce", "1a", 0, 0, 0], ["H", "2d", "1/3", "2/3", 0.4056], ["P", "2d", "1/3", "2/3", 0.6755], ["O", "6i", 0.1867, 0.8133, 0.7616]], "relaxed_in": "r²SCAN+rVV10", "starting_structure": "a measured one from the Crystallography Open Database"}, "values": {"electron_mass_mₑ": "over 50", "electron_masses_by_direction_mₑ": {"in the ab plane": "over 50", "along c": "over 50"}, "electron_density_of_states_mass_mₑ": "over 50", "conduction_bottom_at": "A", "distance_to_the_next_conduction_band_eV": 0.11, "hole_mass_mₑ": 2.4, "hole_masses_by_direction_mₑ": {"in the ab plane": 1.9, "along c": 5.6}, "hole_density_of_states_mass_mₑ": 2.5, "effective_density_of_valence_states_at_300_K_per_cm3": 1e+20, "valence_top_at": "Γ", "distance_to_the_next_valence_band_eV": 0.47}, "ground_state": {"method": "r²SCAN+rVV10", "program": "dft", "energy_above_hull_meV_per_atom": 120, "magnetic_order": "none"}, "notes_on_the_results": {"notes": ["The conduction band comes within 0.02 eV of its bottom at Γ too.", "Electrons, whose edge lies at A: 2500 mₑ in the ab plane and 680 along c, with a harmonic mean of 1300. Their band comes within 0.02 eV of that edge at Γ, where the gap counts as direct. Their density-of-states mass, with all bands and valleys, is 56 mₑ. At the edge's own wavevector, the next band lies 0.16 eV higher. Among the states within 0.1 eV of the edge, that vertical distance falls to about 0.11 eV.", "With spin–orbit coupling the conduction bottom is at L, so the electrons' masses may differ from these.", "The gap of these bands, 1.69 eV, is well under HSE06's with spin–orbit coupling, 3.15, so their edges may be other states than the real ones, or have other shapes.", "The conduction band may be cerium's 4f, which r²SCAN misplaces.", "The remaining notes are on the crystal's structure and ground state.", "Its volume ends 6% smaller and its cell's c ends 8% shorter than in the measured structure from which it began. The calculation leaves out thermal and zero-point expansion."], "on_the_method": {"known_error": "We have no test on bands as narrow as its electrons', whose masses depend strongly on the functional, and whose real carriers often hop as small polarons."}}, "run_times": {"this_property": ["r²SCAN+rVV10 single point with band energies (11 atoms, 80 k-points, bands at 52 k-points): 13 s on 4 vCPUs (AMD EPYC).", "r²SCAN+rVV10 single point with band energies, 3 runs (11 atoms, 80 k-points): from 6 s (bands at 94 k-points) to 13 s (bands at 320 k-points) on 16 vCPUs (AMD EPYC), summing to 28 s.", "BoltzTraP2, band interpolation and Boltzmann transport (11 atoms, 8 bands, 106 irreducible k-points): 6 s on 4 vCPUs (AMD EPYC).", "Together these used 8.7 vCPU-minutes."]}}